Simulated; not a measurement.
{"formula": "Gd2(CN2)NBr", "space_group": "Cmmm", "property": "magnetic ordering temperature, exchange couplings and magnons", "method": {"name": "r²SCAN fit to collinear orders' energies, with a classical Monte Carlo", "program": "The DFT code and UppASD 6.0.2", "known_error": "Our tests had too few crystals with such spins to give its error."}, "notes": ["These values belong to the calculated collinear order, which may well not be the real one, and another order would have others.", "The couplings are from the energies of collinear orders, with the relaxed crystal held. 23 runs were made, in cells of up to 28 atoms. The k-meshes have 20 to 40 points.", "The model leaves out anisotropy, which can hold a collinear order against a small gain.", "The Curie–Weiss temperature is much rougher than an ordering temperature, and can have the wrong sign where couplings compete.", "A coupling's neighbours are the number of such pairs that an atom of its first site has, on average.", "With the same couplings, quantum spins S would have mean-field and Curie–Weiss temperatures (S + 1)/S times as large as these classical ones.", "The model leaves out the spins' dipolar energy, which matters where they order at a few kelvin.", "An element's sites are numbered as they come in the structure.", "The remaining notes are on the crystal's structure and ground state.", "The gap in r²SCAN is typically 20 to 30% too narrow, by our tests.", "r²SCAN can choose the wrong magnetic order, or give one to a crystal that really has none."], "caution": "Some of these results are doubtful; see the notes after them.", "values": {"neel_temperature_K": null, "mean_field_temperature_K": null, "curie_weiss_temperature_K": -22, "model_keeps_the_order": false, "magnon_bandwidth_meV": null, "mean_spins_with_what_they_induce_μB": {"Gd1": 7.0, "Gd2": 7.0}, "chief_couplings": [{"pair": "Gd2–Gd2", "distance_Å": 3.52, "neighbours": 1, "spins": "opposed", "J_meV": -2.4}, {"pair": "Gd2–Gd2", "distance_Å": 3.78, "neighbours": 2, "spins": "opposed", "J_meV": -0.29}, {"pair": "Gd2–Gd2", "distance_Å": 5.16, "neighbours": 2, "spins": "parallel", "J_meV": -0.13}, {"pair": "Gd2–Gd2", "distance_Å": 5.59, "neighbours": 2, "spins": "parallel", "J_meV": 0.06}, {"pair": "Gd2–Gd2", "distance_Å": 6.74, "neighbours": 4, "spins": "opposed", "J_meV": -0.03}, {"pair": "Gd1–Gd2", "distance_Å": 3.68, "neighbours": 4, "spins": "half opposed", "J_meV": -0.78}, {"pair": "Gd1–Gd2", "distance_Å": 5.59, "neighbours": 4, "spins": "half opposed", "J_meV": 0.02}, {"pair": "Gd1–Gd2", "distance_Å": 7.18, "neighbours": 4, "spins": "half opposed", "J_meV": 0.0}, {"pair": "Gd1–Gd1", "distance_Å": 3.78, "neighbours": 2, "spins": "opposed", "J_meV": -0.82}, {"pair": "Gd1–Gd1", "distance_Å": 4.08, "neighbours": 1, "spins": "opposed", "J_meV": -0.02}, {"pair": "Gd1–Gd1", "distance_Å": 5.24, "neighbours": 1, "spins": "opposed", "J_meV": -0.47}, {"pair": "Gd1–Gd1", "distance_Å": 6.46, "neighbours": 2, "spins": "parallel", "J_meV": 0.06}, {"pair": "Gd1–Gd1", "distance_Å": 6.63, "neighbours": 2, "spins": "parallel", "J_meV": -0.03}]}, "structure": {"cell": {"a": 9.314, "b": 13.211, "c": 3.777}, "sites": [["Gd", "4g", 0.2187, 0, 0], ["Gd", "4j", 0, 0.3668, 0.5], ["C", "4e", 0.25, 0.25, 0], ["N", "4h", 0.3463, 0, 0.5], ["N", "8p", 0.1705, 0.324, 0], ["Br", "4j", 0, 0.1267, 0.5]], "relaxed_in": "r²SCAN", "starting_structure": "a calculated one, made by putting other elements into a structure from the Materials Project or the Crystallography Open Database and relaxing it with the learned potential PET-OMat"}, "ground_state": {"method": "r²SCAN", "program": "dft", "energy_above_hull_meV_per_atom": 0, "magnetic_order": "antiferromagnetic", "kind_of_order_is_decided_in_this_method": false}, "notes_on_the_results": {"notes": ["They are fitted to E = −Σ J e·e over pairs of unit vectors, so a positive J favours parallel spins. There are 14 couplings, out to 7.2 Å, which take in those of longer bonds. Of the couplings, 1 is too small to tell from none, and taken as none. The fit has no separate term for one bond within that reach, at 6.49 Å, so its coupling is either missing or taken in by others. The fit misses the energies by 0.00 meV per spin, where those energies span 4.2 meV per spin.", "All of one atom's couplings add up to: Gd1 +2.18, Gd2 +2.94 meV. In such a sum each counts as positive where it favours this order. In the model, parallel spins lie 4.1 meV per spin above this order, with the structure held.", "Cooled in UppASD, the model ends in a spiral or canted state, 0.03 meV per spin below this order. That gain is 2.4% of the cooled state's energy. In that state the Gd1–Gd2 pairs at 3.68 Å that are opposed in this order have a mean cosine of 0.00, and the Gd1–Gd2 pairs at 3.68 Å that are parallel in this order have a mean cosine of 0.00.", "In a classical Monte Carlo (UppASD) the cooled state orders at 3.2 K, against 11 K in mean field. Since that state isn't the collinear order that was calculated, neither of its temperatures is given as a value.", "The remaining notes are on the crystal's structure and ground state.", "The magnetic order is undecided, since the lowest states are too close to rank with confidence."]}, "run_times": {"this_property": ["r²SCAN single point, 14 runs (spin-polarised): from 21 s (14 atoms, 40 k-points) to 1.8 min (28 atoms, 3×3×3 k-mesh) on 4 vCPUs (Intel Xeon), summing to 11 min.", "r²SCAN single point, 9 runs (28 atoms, spin-polarised): from 11 s (24 k-points) to 25 s (3×3×3 k-mesh) on 16 vCPUs (Intel Xeon), summing to 2.6 min.", "UppASD, classical Heisenberg Monte Carlo temperature scan with the model's ground state (8 spins and 86 couplings per cell, supercells of some thousands of spins): 29 s on 16 vCPUs (AMD EPYC).", "Together these used 95 vCPU-minutes."]}}